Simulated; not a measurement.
{"formula": "SiSe2", "space_group": "P2_1/c", "property": "Seebeck coefficient against doping and temperature", "of": {"carriers": "electrons"}, "method": {"name": "Boltzmann equation at a constant relaxation time, on HSE06's bands with spin–orbit coupling, as our own script fitted them to its levels and r²SCAN's", "program": "The DFT code and BoltzTraP2 26.3.1", "known_error": "In our only tests with gaps over 1 eV in r²SCAN, on three oxides and TiCoSb, whose gaps reach 2.2 eV, it fell short of all 14 measured coefficients, typically by a third. Our checks add no k-points between the lines that a note describes, so a value can occasionally be off by several times what they show, above all where many bands cross near an edge, as in a supercell."}, "notes": ["Each mass is that of one parabolic band with as many electrons and the same conductivity or Seebeck coefficient.", "The values without an axis are for grains of all orientations side by side. In so low a symmetry the axes are the conductivity's principal ones, which are found anew at each doping and temperature.", "While one sign of carrier conducts, the coefficient depends on how the relaxation time changes with energy, and not on its length. The second set of values has scattering in proportion to the density of states, which in doped crystals missed measurements by more, nearly always falling short, and sometimes had the wrong sign.", "The highest power factor is sought among the dopings of 10¹⁷ to 10²¹ per cm³ that give the coefficient the carriers' own sign, and leave the Fermi level within 0.5 eV of the gap.", "Doping only moves the Fermi level in the static crystal's bands, which is crude at 10²¹ per cm³. Phonon drag and polarons are left out, and whether the crystal can be so doped or so heated isn't calculated.", "The remaining notes are on the crystal's structure and ground state.", "The gap in r²SCAN+rVV10 is typically 20 to 30% too narrow, by our tests."], "structure": {"cell": {"a": 6.302, "b": 16.984, "c": 6.173, "beta": 100.23}, "sites": [["Si", "4e", 0.1231, 0.0644, 0.1221], ["Si", "4e", 0.3649, 0.1951, 0.3578], ["Se", "4e", 0.0084, 0.0488, 0.7524], ["Se", "4e", -0.0024, 0.6809, 0.2584], ["Se", "4e", 0.4929, 0.1918, 0.7288], ["Se", "4e", 0.4856, 0.0778, 0.2434]], "relaxed_in": "r²SCAN+rVV10", "starting_structure": "a calculated one from the Materials Cloud three-dimensional crystals database, as copied in the data set Massive Atomic Diversity"}, "values": {"net_doping_per_cm3": [1e+18, 1e+19, 1e+20, 1e+21], "seebeck_coefficient_microvolt_per_K": {"300 K": [-579, -382, -197, -48], "600 K": [-666, -468, -273, -94], "900 K": [-711, -513, -316, -129]}, "seebeck_coefficient_with_scattering_by_density_of_states_microvolt_per_K": {"300 K": [-523, -327, -155, -38], "600 K": [-630, -433, -242, -64], "900 K": [-674, -476, -279, -87]}, "seebeck_coefficient_by_axis_microvolt_per_K": {"best conducting": {"300 K": [-578, -381, -198, -45], "600 K": [-665, -467, -271, -96], "900 K": [-707, -508, -311, -141]}, "second": {"300 K": [-564, -367, -179, -57], "600 K": [-686, -488, -292, -100], "900 K": [-730, -532, -334, -125]}, "third": {"300 K": [-595, -398, -214, -39], "600 K": [-644, -446, -250, -79], "900 K": [-690, -491, -295, null]}}, "conductivity_over_relaxation_time_1e18_per_ohm_m_s": {"300 K": [0.021, 0.2, 1.9, 18], "600 K": [0.019, 0.19, 1.8, 17], "900 K": [0.017, 0.17, 1.7, 16]}, "conductivity_over_relaxation_time_by_axis_1e18_per_ohm_m_s": {"best conducting": {"300 K": [0.025, 0.25, 2.3, 22], "600 K": [0.023, 0.23, 2.2, 21], "900 K": [0.021, 0.21, 2.1, 20]}, "second": {"300 K": [0.019, 0.19, 1.7, 20], "600 K": [0.018, 0.18, 1.9, 20], "900 K": [0.019, 0.19, 1.9, 18]}, "third": {"300 K": [0.018, 0.18, 1.7, 11], "600 K": [0.015, 0.15, 1.4, 11], "900 K": [0.012, 0.12, 1.2, null]}}, "fermi_level_above_the_conduction_band_bottom_eV": {"300 K": [-0.11, -0.05, 0.02, 0.17], "600 K": [-0.28, -0.16, -0.03, 0.17], "900 K": [-0.46, -0.28, -0.1, 0.14]}, "conductivity_mass_in_electron_masses": {"300 K": [1.4, 1.4, 1.5, 1.6], "600 K": [1.5, 1.5, 1.5, 1.6], "900 K": [1.6, 1.6, 1.6, 1.8]}, "seebeck_mass_in_electron_masses": {"300 K": [1.9, 1.9, 2.0, 1.6], "600 K": [1.9, 1.9, 1.9, 1.7], "900 K": [1.8, 1.8, 1.8, 1.7]}, "highest_power_factor_over_relaxation_time_1e10_W_per_m_K2_s": {"300 K": 8.3, "600 K": 18, "900 K": 28}, "doping_at_that_power_factor_per_cm3": {"300 K": 2e+20, "600 K": 4e+20, "900 K": 6e+20}, "seebeck_coefficient_at_that_power_factor_microvolt_per_K": {"300 K": -139, "600 K": -161, "900 K": -164}, "gap_of_these_bands_eV": 3.24}, "ground_state": {"method": "r²SCAN+rVV10", "program": "dft", "energy_above_hull_meV_per_atom": 0, "magnetic_order": "none"}, "notes_on_the_results": {"notes": ["The bands are r²SCAN's, corrected by a fit to HSE06's own levels at 35 k-points. Near the edges the fit misses a point that is left out of it by about 3 meV, on average.", "The bands have a gap of 3.24 eV.", "The sums count the calculated bands' states within 1.2 eV of the band edges, with BoltzTraP2's limit on the Fermi function's argument (fd._FD_XMAX) set to 60. For the second set, our script finds the mean squared velocity at each energy in bins of 0.005 meV, on up to eight randomly shifted k-meshes.", "BoltzTraP2 interpolated the bands from 774 k-points that symmetry leaves distinct, and misses further points near the edges by about 2 meV. The crystal's lattice planes lie up to 17.0 Å apart, so each k-point near a band edge was put on a line of 16 across the zone, at right angles to those planes. As a check, the sums were repeated with lines of half as many, and with a Fourier series that is smoother from one line to the next, each time with other random shifts. That changes the given tables of Seebeck coefficients and conductivities by 5% or less, with a coefficient's size taken as at least 86 μV/K and at most 500. Any that it changes by over 5%, or doesn't give, is null, as is an axis's coefficient wherever its conductivity is. So is any mass or power factor that rests on one, or itself changes by over 10%, or whose best doping isn't settled."]}, "run_times": {"this_property": ["r²SCAN single point, 2 runs (24 atoms): 21 s (16 k-points) and 58 s (64 k-points) on 4 vCPUs (Intel Xeon 6975P-C).", "r²SCAN single point with band energies, 3 runs (24 atoms, 16 k-points): from 25 s (bands at 12 k-points) to 80 s (bands at 30 k-points) on 4 vCPUs, summing to 2.8 min.", "r²SCAN+SOC single point with band energies, 8 runs (24 atoms, 16 k-points): from 24 s (bands at 5 k-points) to 1.7 min (bands at 39 k-points) on 16 vCPUs, summing to 8.1 min.", "Gaussian-process model of a hybrid's correction to the bands, 3 runs: 1 to 2 s each on 4 vCPUs (Intel Xeon), summing to 5 s.", "HSE06+SOC single point with band energies, 5 runs (24 atoms, 9 k-points, bands at 6 k-points, light settings): 6.6 to 8.2 min each on 8 vCPUs (AMD EPYC), summing to 37 min.", "r²SCAN+SOC single point with band energies, 11 runs (24 atoms, 16 k-points, bands at 54 k-points): 99 s to 5.2 min each on 16 vCPUs (Intel Xeon), summing to 41 min.", "BoltzTraP2, band interpolation and Boltzmann transport, 3 runs (24 atoms, 24 bands): from 22 s (407 irreducible k-points) to 54 s (774 irreducible k-points) on 4 vCPUs (Intel Xeon), summing to 2.0 min.", "Together these used 18 vCPU-hours."]}}